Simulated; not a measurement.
{"formula": "Nb3Te4", "space_group": "C2/m", "property": "magnetic moments under pressure", "method": {"name": "r²SCAN, from cells of slightly less and more volume with the shape and atoms relaxed, at 0 K", "program": "dft", "known_error": "In our tests of r²SCAN on three strongly magnetic metals, the net moment's fall with pressure was within 12% of the measured one in two of them, but three times too small in YFe₂, and in 29 crystals whose d ln m/d ln V was 1 or more, another meta-GGA found no magnetic order in half, and typically differed by a factor of two in the rest."}, "notes": ["The values leave out spin–orbit coupling.", "The remaining notes are on the crystal's structure and ground state.", "r²SCAN can give a metal moments that are too large, or that the real one lacks, and can choose the wrong order."], "caution": "The crystal's structure or ground state is in some doubt; see the notes after the results.", "structure": {"cell": {"a": 15.054, "b": 3.724, "c": 6.865, "beta": 115.15}, "sites": [["Nb", "2a", 0, 0, 0], ["Nb", "4i", 0.2549, 0, 0.3324], ["Te", "4i", 0.1019, 0, 0.4511], ["Te", "4i", 0.3589, 0, 0.0225]], "relaxed_in": "r²SCAN", "starting_structure": "a guess, made by putting other elements into a known structure and scaling its cell"}, "values": {"log_moment_slope_with_log_volume": 1.87, "hydrostatic_bulk_modulus_GPa": 68.0}, "measured": ["Measured on Nb3Te4 (P63/m): bulk modulus 70 GPa (synchrotron powder X-ray diffraction in a diamond anvil cell)."], "ground_state": {"method": "r²SCAN", "program": "dft", "energy_above_hull_meV_per_atom": 56, "magnetic_order": "antiferromagnetic"}, "notes_on_the_results": {"notes": ["With 2% less and more volume (steps of 0.02 in ln V), and the shape and atoms relaxed, in the same magnetic order, the pressure changes by +1.43 and −1.29 GPa, which is a bulk modulus of 68.0 GPa. Each 1% of volume changes a by 0.37%, b by 0.37% and c by 0.33%, and the angles too.", "The integral of the spin density's size, which is 0.29 μB per atom, changes by −4.09% when squeezed and by +3.40% when stretched, so d ln m/d ln V is 1.87.", "The remaining notes are on the crystal's structure and ground state.", "The crystal lies 56 meV per atom above another structure of this formula, a measured one (COD 2310663) in space group P6_3/m.", "A non-collinear magnetic order, of which none was calculated, is likely to be lower.", "In its magnetic order, a distortion shifts atoms by up to 0.05 Å, which is averaged out in the structure that is given.", "The ground state's bands, in r²SCAN, touch or overlap only slightly, and that functional can close a real gap."]}, "run_times": {"this_property": ["r²SCAN relaxation in a fixed cell, 11 runs (28 atoms, 140 k-points, spin-polarised): from 3.3 min (3 steps) to 5.6 min (6 steps) on 16 vCPUs (AMD EPYC), summing to 49 min."]}}